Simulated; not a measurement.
{"formula": "CaZn2Al6", "space_group": "P4/mmm", "property": "electric field gradients and quadrupole couplings", "method": {"name": "r²SCAN", "program": "dft", "known_error": "In our tests on 74 crystals, 83 quadrupole couplings of various elements lay typically 10% from the measured ones, and within 25% four times in five, though small ones can be far off."}, "notes": ["The gradients are for atoms at rest. Vzz is the tensor's principal value of largest size. A coupling is the size of eQVzz/h, for the isotope's tabulated quadrupole moment Q (Stone, IAEA, INDC(NDS)-0833, 2021). A site's number counts its element's sites in the structure's order."], "caution": "Some of these results are doubtful; see the notes after them.", "structure": {"cell": {"a": 4.02, "c": 9.847}, "sites": [["Ca", "1a", 0, 0, 0], ["Zn", "2h", 0.5, 0.5, 0.1256], ["Al", "1b", 0, 0, 0.5], ["Al", "1d", 0.5, 0.5, 0.5], ["Al", "4i", 0, 0.5, 0.2936]], "relaxed_in": "r²SCAN", "starting_structure": "a calculated one from the Alexandria database"}, "values": {"sites": {"Ca": {"Vzz_1e21_V_per_m2": 1.07, "asymmetry": 0.0, "isotope": "43Ca", "quadrupole_coupling_size_MHz": 1.05, "highest_NQR_line_MHz": 0.226}, "Zn": {"Vzz_1e21_V_per_m2": -3.72, "asymmetry": 0.0, "isotope": "67Zn", "quadrupole_coupling_size_MHz": 11.0, "highest_NQR_line_MHz": 3.3}, "Al1": {"Vzz_1e21_V_per_m2": -0.21, "asymmetry": 0.0, "Vzz_axis": "along c", "isotope": "27Al", "quadrupole_coupling_size_MHz": 0.743, "highest_NQR_line_MHz": 0.223}, "Al2": {"Vzz_1e21_V_per_m2": 0.2, "asymmetry": 0.0, "Vzz_axis": "along c", "isotope": "27Al", "quadrupole_coupling_size_MHz": 0.712, "highest_NQR_line_MHz": 0.214}, "Al3": {"Vzz_1e21_V_per_m2": 1.18, "asymmetry": 0.13, "Vzz_axis": "at right angles to c", "isotope": "27Al", "quadrupole_coupling_size_MHz": 4.19, "highest_NQR_line_MHz": 1.25}}}, "ground_state": {"method": "r²SCAN", "program": "dft", "energy_above_hull_meV_per_atom": 44, "magnetic_order": "none"}, "notes_on_the_results": {"notes": ["At Al1, a coarser mesh of k-points changes the gradient by 20%.", "At Al2, a coarser mesh of k-points changes the gradient by 12%.", "By Löwdin's projections, Al1's p orbital along the axis of Vzz holds 0.68 electrons, and the two across it 0.68 each on average; Al2's p orbital along the axis of Vzz holds 0.64 electrons, and the two across it 0.66 each on average; Al3's p orbital along the axis of Vzz holds 0.69 electrons, and the two across it 0.86 each on average. These counts move charge from anions to cations, so they compare only between sites with like neighbours, and to about 0.03 electron. In our tests an imbalance of under 0.2 electron followed the gradient poorly.", "At Ca and Zn, a coarser mesh of k-points may change the gradient by up to a quarter, or by 0.04 × 10²¹ V/m² where it is small."]}, "run_times": {"this_property": ["r²SCAN single point with electric field gradients (9 atoms, 2,400 k-points): 9 s on 16 vCPUs (AMD EPYC).", "r²SCAN single point with electric field gradients (9 atoms, 1,152 k-points): 16 s on 4 vCPUs (AMD EPYC).", "r²SCAN single point (9 atoms, 576 k-points): 14 s on 4 vCPUs (AMD EPYC).", "Together these used 4.4 vCPU-minutes."]}}